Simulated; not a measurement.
{"formula": "BaCu6Ge2", "space_group": "P4/mmm", "property": "band gap", "method": {"name": "HSE06, without phonons or spin–orbit coupling", "program": "dft", "known_error": "In our tests HSE06 closed several narrow gaps, of up to 0.3 eV, and an optical one of 0.75 eV. A zero can also be false where the real crystal has a lower symmetry."}, "structure": {"cell": {"a": 4.147, "c": 8.926}, "sites": [["Ba", "1a", 0, 0, 0], ["Cu", "1b", 0, 0, 0.5], ["Cu", "1d", 0.5, 0.5, 0.5], ["Cu", "4i", 0, 0.5, 0.3454], ["Ge", "2h", 0.5, 0.5, 0.2086]], "relaxed_in": "r²SCAN", "starting_structure": "a calculated one from the Alexandria database"}, "values": {"band_gap_eV": 0.0}, "ground_state": {"method": "r²SCAN", "program": "dft", "energy_above_hull_meV_per_atom": 68, "band_gap_eV": 0.0, "magnetic_order": "none"}, "run_times": {"this_property": ["HSE06 single point with band energies (9 atoms, 147 k-points, bands at 6 k-points): 23 s on 16 vCPUs (AMD EPYC)."]}}